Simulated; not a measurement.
{"formula": "Au3Sb2", "space_group": "Ibam", "property": "Bader charges", "method": {"name": "r²SCAN, with Bader's analysis of the density", "program": "our DFT code", "known_error": "In our tests on over 100 crystals, our DFT code's and VASP's mean charges of an element differed by 0.01 e in the median, and by about 0.3 e at most, in perchlorates, where our DFT code's match a calculation with all the electrons."}, "notes": ["Sites are numbered by element in the order of the structure's list, and are given only where an element's atoms differ by 0.05 e or more.", "A Bader charge is not an oxidation state: in a salt it's usually smaller, and in an alloy it also counts how the atoms share the space.", "Our own script averages the atoms' charges, and gives any maximum of the density on a bond between two like atoms of a non-metal or metalloid to those atoms.", "Electrons between the atoms, as in an electride, count as an atom's unless the density has a maximum there.", "The values leave out spin–orbit coupling."], "values": {"mean_charges_e": {"Au": -0.38, "Sb": 0.58}, "charges_of_unlike_sites_e": {"Au1": -0.28, "Au2": -0.44}, "mean_basin_volumes_Å3": {"Au": 22.4, "Sb": 22.8}}, "structure": {"cell": {"a": 6.682, "b": 11.425, "c": 5.907}, "sites": [["Au", "4a", 0, 0, 0.25], ["Au", "8j", 0.1935, 0.3778, 0], ["Sb", "8j", 0.2131, 0.64, 0]], "relaxed_in": "r²SCAN", "starting_structure": "a calculated one from the Alexandria database"}, "ground_state": {"method": "r²SCAN", "program": "our DFT code", "energy_above_hull_meV_per_atom": 55, "magnetic_order": "none"}, "run_times": {"this_property": ["Our DFT code, r²SCAN single point with Bader charges (10 atoms, 432 k-points): 55 s on 4 vCPUs (Intel Xeon)."]}}